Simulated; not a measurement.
{"material": "amorphous Si₀.₉B₀.₁O₁.₉₅ on 4H-SiC", "family": "amorphous insulators on GaN and silicon carbide", "design": {"channel": "4H-SiC", "host": "Si", "guest": "B", "share": 0.1, "nitrogen": 0}, "what": "one cell of amorphous Si₀.₉B₀.₁O₁.₉₅", "formula": "B4O78Si36", "method": "Quenched from the melt with the learned potential PET-MAD, which also gave the vibrations, and relaxed with its cell in r²SCAN (our DFT code). The gap with vibrations is from one snapshot, so its difference from the gap at rest is noisy. A gap is at Γ. It passes over one filled level for every 20 anions, and up to as many empty ones that are spread over fewer than ten atoms. The optical permittivity is from r²SCAN in VASP.", "check_against_measurements": {"summary": "Barriers for holes were compared with 18 photoemission values from three groups, mostly of simple oxides on GaN. A change of insulator within one group's values was 0.63 eV off, against 1.03 eV for predicting no change, but among the metal oxides alone it was hardly better than predicting no change. Barriers for electrons failed the same check (1.6 eV off, no better than no change), and oxynitrides, the interface's own dipole and the other properties are unchecked.", "properties": {"barrier for holes": {"bar": "missed, with an error in a change of 0.63 eV, where 0.5 was allowed and predicting no change gives 1.03", "least_change_taken_as_resolved": "0.65 eV"}}, "failed": {"barrier for electrons": "an error in a change of 1.63 eV, against a bar of 0.50 and 1.60 for predicting no change"}}, "known_limit": "Against 12 measured cases on GaN and SiC, ten of this method's conduction edges were within about 0.8 eV, as often high as low. MgO's was about 3 eV too low, and that of an oxide of Al and Ti 1.5 eV too high. So a change in the barrier for electrons between insulators was no better than predicting none.", "caveats": ["By our own rule, a cell is partly crystallised if its cations' strongest Bragg peak is over half a perfect crystal's. Glassy ones have 0.15 to 0.4 of it, and some lie between.", "The hybrid's gaps of these glasses can miss those of real films by about 2 eV either way. Silica's is 9.9 eV against a measured 8.9 (Afanas'ev and Stesmans, 2000), and MgO's barriers on GaN are 2.3 eV for holes and 0.1 for electrons, against a measured 1.2 and 2.8 (Supardan and colleagues, 2019)."], "quench_ps": 13.8, "partly_crystallised": false, "density_g_cm3": 2.206, "optical_permittivity_zz": 2.143, "gap_ev": {"r2scan": 6.359, "hse06": 7.468, "dielectric_dependent_pbe0": 10.528, "dielectric_dependent_pbe0_with_vibrations": 10.161}, "cations": {"B": {"anions_around": 3.0, "median_bond_angstrom": 1.371}, "Si": {"anions_around": 4.0, "median_bond_angstrom": 1.625}}, "largest_force_left_ev_angstrom": 0.058, "structure_from_learned_potential": {"lattice_angstrom": [[11.986, 0.0, 0.0], [0.0, 11.986, 0.0], [0.0, 0.0, 11.986]], "sites_fractional": [["O", 0.1914, 0.4561, 0.0738], ["Si", 0.9711, 0.5262, 0.3954], ["O", 0.0906, 0.3379, 0.6681], ["O", 0.8034, 0.172, 0.0848], ["O", 0.7404, 0.3391, 0.5414], ["O", 0.0083, 0.2512, 0.2037], ["Si", 0.166, 0.2262, 0.6539], ["B", 0.7642, 0.0845, 0.6482], ["O", 0.7845, 0.3009, 0.2439], ["O", 0.1401, 0.5528, 0.6108], ["O", 0.0634, 0.6839, 0.764], ["Si", 0.1264, 0.4221, 0.9596], ["Si", 0.901, 0.8561, 0.9861], ["O", 0.6852, 0.1229, 0.7217], ["Si", 0.9842, 0.5852, 0.8179], ["Si", 0.3803, 0.0164, 0.9372], ["Si", 0.4297, 0.0164, 0.712], ["Si", 0.0702, 0.7128, 0.0955], ["Si", 0.8018, 0.2269, 0.4976], ["O", 0.2036, 0.7873, 0.4063], ["O", 0.625, 0.7806, 0.8679], ["O", 0.6394, 0.4909, 0.6725], ["Si", 0.0443, 0.4573, 0.6252], ["O", 0.9028, 0.2483, 0.4097], ["B", 0.5657, 0.5781, 0.6867], ["O", 0.3333, 0.9425, 0.4803], ["O", 0.3449, 0.57, 0.1797], ["Si", 0.8571, 0.9029, 0.5502], ["Si", 0.6912, 0.1182, 0.856], ["O", 0.8615, 0.9676, 0.0477], ["O", 0.9024, 0.8832, 0.8534], ["O", 0.009, 0.1188, 0.0251], ["O", 0.5547, 0.5197, 0.1823], ["O", 0.9664, 0.6216, 0.094], ["Si", 0.9821, 0.9069, 0.748], ["Si", 0.202, 0.0047, 0.7891], ["O", 0.9354, 0.9959, 0.485], ["O", 0.2484, 0.0005, 0.9157], ["O", 0.3529, 0.5452, 0.9572], ["O", 0.4506, 0.0838, 0.5991], ["Si", 0.4406, 0.5164, 0.2583], ["Si", 0.2289, 0.8603, 0.5183], ["O", 0.5034, 0.619, 0.5978], ["O", 0.9431, 0.4385, 0.2977], ["O", 0.5905, 0.4221, 0.9853], ["O", 0.1112, 0.9049, 0.7877], ["O", 0.7619, 0.9745, 0.6162], ["O", 0.9863, 0.7809, 0.4076], ["O", 0.3666, 0.2058, 0.2177], ["Si", 0.6159, 0.532, 0.0601], ["O", 0.5229, 0.9204, 0.7312], ["O", 0.603, 0.2576, 0.1228], ["O", 0.5201, 0.3156, 0.6157], ["O", 0.549, 0.2409, 0.3487], ["O", 0.5202, 0.0293, 0.3983], ["O", 0.2199, 0.4006, 0.8636], ["O", 0.0427, 0.3241, 0.9932], ["O", 0.9841, 0.4498, 0.5058], ["Si", 0.6119, 0.1215, 0.3627], ["Si", 0.4712, 0.5388, 0.4913], ["O", 0.0936, 0.7571, 0.2198], ["O", 0.0265, 0.8157, 0.0193], ["Si", 0.3137, 0.4967, 0.8357], ["O", 0.8246, 0.1215, 0.8857], ["O", 0.9545, 0.5005, 0.7173], ["B", 0.886, 0.7317, 0.43], ["O", 0.2935, 0.2713, 0.6342], ["O", 0.615, 0.2173, 0.9089], ["O", 0.0858, 0.5936, 0.3667], ["O", 0.428, 0.0888, 0.8288], ["O", 0.8413, 0.1613, 0.6083], ["O", 0.1718, 0.1347, 0.7559], ["O", 0.3887, 0.0794, 0.0535], ["O", 0.417, 0.2863, 0.0141], ["O", 0.5804, 0.4625, 0.4661], ["Si", 0.7147, 0.2073, 0.1759], ["Si", 0.3933, 0.3631, 0.6369], ["Si", 0.6246, 0.396, 0.5752], ["Si", 0.1774, 0.6586, 0.6884], ["O", 0.0589, 0.5257, 0.9114], ["O", 0.8061, 0.8025, 0.4732], ["Si", 0.4087, 0.0564, 0.473], ["Si", 0.0973, 0.7282, 0.35], ["O", 0.5714, 0.6379, 0.9896], ["Si", 0.2737, 0.5638, 0.0668], ["O", 0.6765, 0.0982, 0.2468], ["Si", 0.0367, 0.0403, 0.565], ["O", 0.4539, 0.9029, 0.9387], ["O", 0.191, 0.6699, 0.0514], ["O", 0.4037, 0.3932, 0.3065], ["Si", 0.4171, 0.2591, 0.328], ["Si", 0.5542, 0.2938, 0.0027], ["O", 0.6482, 0.9973, 0.8993], ["Si", 0.8775, 0.0942, 0.0076], ["O", 0.2041, 0.2097, 0.0804], ["O", 0.873, 0.6168, 0.8876], ["O", 0.3593, 0.1761, 0.4237], ["O", 0.2711, 0.6078, 0.7712], ["O", 0.2279, 0.7622, 0.6166], ["O", 0.3037, 0.9646, 0.7072], ["O", 0.8713, 0.6194, 0.4135], ["Si", 0.0688, 0.2255, 0.0826], ["O", 0.7518, 0.5513, 0.0706], ["O", 0.3996, 0.4285, 0.7568], ["O", 0.4433, 0.5942, 0.3712], ["Si", 0.3397, 0.2, 0.0886], ["O", 0.7075, 0.1406, 0.4536], ["Si", 0.5654, 0.8989, 0.8589], ["B", 0.582, 0.676, 0.8827], ["O", 0.8132, 0.7622, 0.0278], ["O", 0.1026, 0.1584, 0.5522], ["O", 0.9832, 0.0315, 0.6916], ["Si", 0.9134, 0.3074, 0.2863], ["O", 0.131, 0.9452, 0.5505], ["O", 0.3723, 0.4564, 0.5389], ["O", 0.5492, 0.6168, 0.7921], ["O", 0.9313, 0.8346, 0.6442], ["Si", 0.8495, 0.6318, 0.0226]]}, "structure_after_r2scan": {"lattice_angstrom": [[11.85, -0.265, 0.417], [-0.265, 12.063, 0.31], [0.417, 0.31, 12.152]], "sites_fractional": [["O", 0.1805, 0.4588, 0.0674], ["Si", 0.9728, 0.5281, 0.4133], ["O", 0.0837, 0.3241, 0.6772], ["O", 0.8156, 0.1775, 0.0901], ["O", 0.7522, 0.3493, 0.5512], ["O", 0.0146, 0.2665, 0.2065], ["Si", 0.1652, 0.2202, 0.6597], ["B", 0.7729, 0.0806, 0.6513], ["O", 0.796, 0.3252, 0.2297], ["O", 0.1503, 0.5374, 0.6201], ["O", 0.0653, 0.6742, 0.7563], ["Si", 0.1209, 0.4228, 0.9575], ["Si", 0.8947, 0.8566, 0.998], ["O", 0.7066, 0.1205, 0.7347], ["Si", 0.9796, 0.5774, 0.8179], ["Si", 0.3671, 0.0103, 0.9394], ["Si", 0.4277, 0.0202, 0.7165], ["Si", 0.0684, 0.7145, 0.0904], ["Si", 0.7989, 0.2364, 0.5015], ["O", 0.1887, 0.8099, 0.3949], ["O", 0.6206, 0.7878, 0.8603], ["O", 0.6444, 0.5071, 0.6562], ["Si", 0.0448, 0.4454, 0.6355], ["O", 0.895, 0.2551, 0.4014], ["B", 0.5706, 0.5921, 0.6606], ["O", 0.3328, 0.9425, 0.481], ["O", 0.3335, 0.5669, 0.1709], ["Si", 0.8539, 0.8964, 0.5633], ["Si", 0.7069, 0.111, 0.8668], ["O", 0.8559, 0.963, 0.0622], ["O", 0.8899, 0.8859, 0.8671], ["O", 0.0155, 0.1114, 0.0482], ["O", 0.5392, 0.5082, 0.1541], ["O", 0.9626, 0.6208, 0.0904], ["Si", 0.9711, 0.905, 0.7566], ["Si", 0.1968, 0.9943, 0.7953], ["O", 0.9419, 0.9885, 0.4928], ["O", 0.2343, 0.9887, 0.921], ["O", 0.3524, 0.5515, 0.9471], ["O", 0.4423, 0.0882, 0.5996], ["Si", 0.4291, 0.5085, 0.2417], ["Si", 0.2208, 0.8615, 0.5106], ["O", 0.511, 0.6219, 0.5691], ["O", 0.9509, 0.4522, 0.3101], ["O", 0.6026, 0.412, 0.967], ["O", 0.0995, 0.8978, 0.791], ["O", 0.7592, 0.9723, 0.6227], ["O", 0.9698, 0.7844, 0.3886], ["O", 0.3755, 0.1871, 0.2196], ["Si", 0.6157, 0.5214, 0.0371], ["O", 0.5284, 0.9368, 0.7349], ["O", 0.6153, 0.2613, 0.1225], ["O", 0.5254, 0.3234, 0.6203], ["O", 0.5434, 0.253, 0.3449], ["O", 0.5197, 0.0405, 0.4027], ["O", 0.217, 0.4118, 0.8583], ["O", 0.0476, 0.3114, 0.991], ["O", 0.9902, 0.4433, 0.5175], ["Si", 0.611, 0.1415, 0.3723], ["Si", 0.4836, 0.5353, 0.4724], ["O", 0.096, 0.7515, 0.2115], ["O", 0.0226, 0.8207, 0.022], ["Si", 0.3174, 0.5075, 0.8277], ["O", 0.8384, 0.1149, 0.8996], ["O", 0.9515, 0.4886, 0.7267], ["B", 0.879, 0.7273, 0.4426], ["O", 0.2943, 0.2744, 0.6432], ["O", 0.63, 0.2068, 0.9161], ["O", 0.0864, 0.6071, 0.3826], ["O", 0.4187, 0.0898, 0.83], ["O", 0.8485, 0.1581, 0.5952], ["O", 0.1686, 0.1227, 0.7584], ["O", 0.3719, 0.0668, 0.0548], ["O", 0.4293, 0.2731, 0.0173], ["O", 0.5965, 0.4637, 0.4563], ["Si", 0.7274, 0.2237, 0.1775], ["Si", 0.3969, 0.368, 0.6374], ["Si", 0.6335, 0.4065, 0.5721], ["Si", 0.1818, 0.651, 0.6814], ["O", 0.043, 0.5168, 0.9145], ["O", 0.8031, 0.7931, 0.4971], ["Si", 0.4041, 0.06, 0.4777], ["Si", 0.0898, 0.7382, 0.3432], ["O", 0.5818, 0.6194, 0.9536], ["Si", 0.2685, 0.5666, 0.0583], ["O", 0.6927, 0.1208, 0.2654], ["Si", 0.0383, 0.0382, 0.5697], ["O", 0.4425, 0.9009, 0.9385], ["O", 0.1894, 0.6725, 0.0404], ["O", 0.3853, 0.3841, 0.293], ["Si", 0.4102, 0.2545, 0.3232], ["Si", 0.5676, 0.2849, 0.0025], ["O", 0.6478, 0.992, 0.9092], ["Si", 0.884, 0.091, 0.0218], ["O", 0.2092, 0.2126, 0.0924], ["O", 0.8723, 0.6236, 0.8873], ["O", 0.3498, 0.1741, 0.4271], ["O", 0.2794, 0.6184, 0.7618], ["O", 0.2256, 0.7548, 0.598], ["O", 0.3041, 0.9552, 0.7182], ["O", 0.8704, 0.6129, 0.4439], ["Si", 0.0734, 0.2242, 0.0908], ["O", 0.7474, 0.5413, 0.0657], ["O", 0.4023, 0.4412, 0.7474], ["O", 0.4522, 0.5796, 0.3502], ["Si", 0.3425, 0.1882, 0.0948], ["O", 0.6881, 0.1643, 0.4718], ["Si", 0.5614, 0.9031, 0.8602], ["B", 0.5862, 0.6791, 0.8555], ["O", 0.8067, 0.7546, 0.0385], ["O", 0.1112, 0.1563, 0.5566], ["O", 0.9757, 0.029, 0.6956], ["Si", 0.9178, 0.325, 0.2837], ["O", 0.1299, 0.9429, 0.5608], ["O", 0.3815, 0.4516, 0.5299], ["O", 0.5536, 0.6436, 0.7571], ["O", 0.9204, 0.8313, 0.6609], ["Si", 0.8479, 0.6298, 0.0222]]}, "run_times": ["r²SCAN and HSE06 on the channel's crystal in our DFT code (8 atoms): 8 s on 16 vCPUs (Intel Xeon).", "melt, quench and vibrations of the glass with PET-MAD, 6 runs (118 atoms): 2,269 to 2,342 s each on 4 vCPUs (AMD EPYC).", "r²SCAN relaxation of the glass in our DFT code, 6 runs (118 atoms): 123 to 298 s each on 16 vCPUs (AMD EPYC).", "levels of the glass in our DFT code, once with HSE06 and twice with dielectric-dependent PBE0, 6 runs (118 atoms): 240 to 403 s each on 16 vCPUs (AMD EPYC, Intel Xeon).", "melt and quench of the insulator on the channel with PET-MAD, 10 runs (289 atoms): 617 to 1,754 s each on 16 vCPUs (AMD EPYC, Intel Xeon).", "r²SCAN relaxation of the stack in our DFT code, 10 runs (385 atoms): 186 to 475 s each on 16 vCPUs (Intel Xeon)."]}